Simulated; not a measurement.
{"formula": "RbMnCr2O8", "space_group": "P-1", "property": "magnetic ground state among collinear orders", "method": {"name": "r²SCAN+U (U = 1.7 eV on Mn and 1 eV on Cr)", "program": "dft", "known_error": "On oxides and halides with a U in our tests, it told rightly whether a magnet has a net moment or is an antiferromagnet in 158 of 184, missed measured ordered moments by 0.3 μB on average, and gave an order to 10 of 11 that really have none. Its competing phases and elements may have used any of our builds. Put on one zero, their energies agreed within 0.13 meV per atom in nine of ten, but about one magnetic run in fifty ended in another state."}, "notes": ["The moments are spins alone, and a site's is that within a sphere whose radius is about 0.4 of its atom's shortest bond.", "In our tests on oxides, the gap in r²SCAN with a U missed measured ones by 0.5 eV on average, and was about as often too wide as too narrow."], "caution": "Some of these results are doubtful; see the notes after them.", "values": {"magnetic_order": "antiferromagnetic", "kind_of_order_is_decided_in_this_method": true, "net_moment_μB_per_formula_unit": 0.0, "site_moments_μB": {"Mn": [3.25, -3.25], "Cr": [0.04, -0.04]}, "list_of_orders": [{"order": "the ground state's order (spins opposed in all of the Mn–Mn pairs at 4.99 Å, all at 5.13 Å and none at 8.07 Å)", "energy_meV_per_magnetic_atom": -12.1}, {"order": "spins opposed in all of the Mn–Mn pairs at 4.99 Å, all at 5.13 Å and all at 8.07 Å", "energy_meV_per_magnetic_atom": -12.1}, {"order": "spins opposed in none of the Mn–Mn pairs at 4.99 Å, all at 5.13 Å and all at 8.07 Å", "energy_meV_per_magnetic_atom": -11.9}, {"order": "spins opposed in none of the Mn–Mn pairs at 4.99 Å, all at 5.13 Å and none at 8.07 Å", "energy_meV_per_magnetic_atom": -11.9}, {"order": "parallel spins", "energy_meV_per_magnetic_atom": 0}]}, "structure": {"cell": {"a": 4.994, "b": 5.133, "c": 8.074, "alpha": 82.73, "beta": 85.32, "gamma": 66.44}, "sites": [["Rb", "1a", 0, 0, 0], ["Mn", "1b", 0, 0, 0.5], ["Cr", "2i", 0.3865, 0.3718, 0.3025], ["O", "2i", 0.2476, 0.7929, 0.6801], ["O", "2i", 0.2215, 0.2304, 0.4507], ["O", "2i", 0.2781, 0.7114, 0.3238], ["O", "2i", 0.3095, 0.3375, 0.1205]], "relaxed_in": "r²SCAN+U (U = 1.7 eV on Mn and 1 eV on Cr)", "starting_structure": "a calculated one from the Open Quantum Materials Database"}, "ground_state": {"method": "r²SCAN+U", "program": "dft", "energy_above_hull_meV_per_atom": 11}, "notes_on_the_results": {"notes": ["By their coarse meshes of k-points, the list's energies can be several meV off.", "Spins are opposed in all of the Mn–Mn pairs at 4.99 Å and in all at 5.13 Å. The spins form alternating (110) layers, 4.2 Å apart.", "This is the lowest state found from eight collinear starts. The list's distances and energies, per Mn, are from rougher runs with fewer k-points, on the structure relaxed from parallel spins. With the full k-points, and relaxed only where that promised a gain, this state lies 12.1 meV per Mn below parallel spins. Relaxing this order promised next to no gain, so its structure is the one to which the parallel start relaxed. The list leaves out further states, from −1.3 up.", "The electrons with a U may settle in several states, and this is the lowest that a search found in this cell."]}}